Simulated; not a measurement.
{"formula": "Y4CrOS6", "space_group": "Pmn2_1", "property": "band gap", "method": {"name": "HSE06, without phonons or spin–orbit coupling", "program": "dft", "known_error": "In our tests on 44 magnetic insulators of 3d metals, HSE06 missed the measured gap, mostly an edge of absorption, by 0.7 eV on average, and was usually too wide."}, "notes": ["The least direct gap is taken within one spin.", "HSE06 can hold up moments and open a false gap in a compound that is really a metal, as many with one d electron or a mixed valence are.", "Coordinates of k are in the reciprocal axes of the conventional cell.", "The remaining notes are on the crystal's structure and ground state.", "r²SCAN can choose the wrong magnetic order, or give one to a crystal that really has none.", "r²SCAN puts the magnetic metals Cr, Fe and Co too low in energy beside many of their compounds, so this crystal's energy above the hull may be too high."], "structure": {"cell": {"a": 9.067, "b": 15.716, "c": 6.538}, "sites": [["Y", "2a", 0, 0.0496, 0], ["Y", "2a", 0, 0.45, 0.4601], ["Y", "2a", 0, 0.5836, 0.9908], ["Y", "2a", 0, 0.8996, 0.5306], ["Y", "4b", 0.1999, 0.6506, 0.4628], ["Y", "4b", 0.2072, 0.8545, 0.9946], ["Cr", "2a", 0, 0.252, 0.8199], ["Cr", "2a", 0, 0.2531, 0.3192], ["O", "2a", 0, 0.5823, 0.3333], ["O", "2a", 0, 0.9162, 0.8688], ["S", "2a", 0, 0.1256, 0.6175], ["S", "2a", 0, 0.3772, 0.0533], ["S", "2a", 0, 0.7171, 0.7374], ["S", "2a", 0, 0.7779, 0.2473], ["S", "4b", 0.1858, 0.1873, 0.0983], ["S", "4b", 0.187, 0.3113, 0.5658], ["S", "4b", 0.1942, 0.9818, 0.2902], ["S", "4b", 0.2008, 0.5176, 0.7358]], "relaxed_in": "r²SCAN", "starting_structure": "a guess, made by putting other elements into another crystal's structure, and relaxing or resizing it with learned potentials"}, "values": {"band_gap_eV": 2.01, "gap_type": "between opposite spins", "valence_top_at": "zone-boundary point k = (0, 0, 0.5)", "conduction_bottom_at": "Γ", "least_direct_gap_eV": 2.17, "least_direct_gap_at": "zone-boundary point k = (0.5, 0, 0)"}, "ground_state": {"method": "r²SCAN", "program": "dft", "energy_above_hull_meV_per_atom": 60, "band_gap_eV": 0.52, "magnetic_order": "ferrimagnetic"}, "notes_on_the_results": {"notes": ["The valence top is in the spin of the negative moments, and the conduction bottom in the other.", "The remaining notes are on the crystal's structure and ground state.", "The crystal's relaxation began in space group P6_3mc with 24 atoms in the primitive cell, and didn't keep that symmetry.", "Its opposed Cr moments are equal, as in an antiferromagnet, and it counts as ferrimagnetic only because no symmetry relates their sites.", "Against the structure on which the magnetic orders were first compared, the lowest one's relaxation shifts atoms by up to 0.30 Å."]}, "run_times": {"this_property": ["HSE06 single point with band energies (48 atoms, 8 k-points, bands at 5 k-points, spin-polarised): 3.2 min on 32 vCPUs (AMD EPYC)."]}}